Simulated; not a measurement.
{"formula": "CuInSe2", "space_group": "P3m1", "property": "Bader charges", "method": {"name": "r²SCAN+rVV10, with Bader's analysis of the density", "program": "our DFT code", "known_error": "In our tests on over 100 crystals, our DFT code's and VASP's mean charges of an element differed by 0.01 e in the median, and by about 0.3 e at most, in perchlorates, where our DFT code's match a calculation with all the electrons."}, "notes": ["Sites are numbered by element in the order of the structure's list, and are given only where an element's atoms differ by 0.05 e or more.", "A Bader charge is not an oxidation state: in a salt it's usually smaller, and in an alloy it also counts how the atoms share the space.", "Our own script averages the atoms' charges, and gives any maximum of the density on a bond between two like atoms of a non-metal or metalloid to those atoms.", "Electrons between the atoms, as in an electride, count as an atom's unless the density has a maximum there.", "The remaining notes are on the crystal's structure and ground state.", "r²SCAN+rVV10 puts Cu's and Ag's filled d levels too high, so such a compound's gap is typically 0.6 to 1.1 eV too narrow, and can close."], "values": {"mean_charges_e": {"Cu": 0.41, "In": 1.06, "Se": -0.73}, "charges_of_unlike_sites_e": {"Se1": -0.76, "Se2": -0.71}, "mean_basin_volumes_Å3": {"Cu": 15.5, "In": 21.4, "Se": 30.0}}, "structure": {"cell": {"a": 4.074, "c": 6.74}, "sites": [["Cu", "1a", 0, 0, 0], ["In", "1b", "1/3", "2/3", 0.4433], ["Se", "1a", 0, 0, 0.6289], ["Se", "1b", "1/3", "2/3", 0.0683]], "relaxed_in": "r²SCAN+rVV10", "starting_structure": "a calculated one from the Alexandria database"}, "ground_state": {"method": "r²SCAN+rVV10", "program": "our DFT code", "energy_above_hull_meV_per_atom": 67, "magnetic_order": "none"}, "notes_on_the_results": {"notes": ["The remaining notes are on the crystal's structure and ground state.", "The crystal lies 67 meV per atom above another structure of this formula, a measured one (COD 1563481) in space group I-42d."]}, "run_times": {"this_property": ["Our DFT code, r²SCAN+rVV10 single point with Bader charges (4 atoms, 2,560 k-points): 53 s on 4 vCPUs (AMD EPYC)."]}}